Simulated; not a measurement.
{"formula": "BaTiRuO6", "space_group": "P312", "property": "surface energy and band edges", "of": {"face": "(1 0 -1 2)", "terminations": ["Ba0.5O0.5 (out of BaO2), with half a plane of O at 0.45 Å, half a plane of Ru at 0.80 Å, half a plane of O at 0.91 Å, half a plane of O at 1.46 Å, half a plane of Ti at 1.56 Å, half a plane of O at 1.84 Å, BaO1.5 (out of BaO2) at 2.38 Å and O at 2.83 Å beneath it as cut", "0.5 O (out of BaO2), with half a plane of O at 0.50 Å, half a plane of Ti at 0.78 Å, half a plane of O at 0.88 Å, half a plane of O at 1.43 Å, half a plane of Ru at 1.53 Å, half a plane of O at 1.89 Å, Ba0.5O1.5 (out of BaO2) at 2.36 Å and O at 2.89 Å beneath it as cut"]}, "method": {"name": "r²SCAN on a slab", "program": "dft"}, "notes": ["The cut isn't flat, but goes round some atoms.", "The cut breaks 9.0 Ba–O (2.68 to 2.76 Å), 1.8 Ru–O (1.93 Å) and 1.8 Ti–O (1.94 Å) bonds per nm², for the two new faces together.", "The slab's two sides differ, so its energy and stress are their means, and any pair of numbers is in the order of the terminations.", "The slab is bare and stoichiometric. A learned potential (PET-OMat) chose its cut.", "The remaining notes are on the crystal's structure and ground state.", "r²SCAN can choose the wrong magnetic order, or give one to a crystal that really has none."], "caution": "Some of these results are doubtful; see the notes after them.", "values": {"mean_surface_energy_J_per_m2": null, "ionisation_energy_eV": null, "electron_affinity_eV": null}, "structure": {"cell": {"a": 5.189, "c": 5.679}, "sites": [["Ba", "1a", 0, 0, 0], ["Ti", "1d", "1/3", "2/3", 0.5], ["Ru", "1f", "2/3", "1/3", 0.5], ["O", "6l", 0.4037, 0.0063, 0.6947]], "relaxed_in": "r²SCAN", "starting_structure": "a calculated one from the Alexandria database", "slab": {"atoms": 144, "thickness_A": 19.1, "surface_cell": {"a": 5.27, "b": 21.02, "gamma": 91.0}}}, "ground_state": {"method": "r²SCAN", "program": "dft", "energy_above_hull_meV_per_atom": 62, "magnetic_order": "antiferromagnetic", "kind_of_order_is_decided_in_this_method": false}, "notes_on_the_results": {"notes": ["As cut, the slab has an electric field inside, from a polar cut or from charge that passes between its sides, and it wasn't relaxed. Another termination of this face needn't have one. Such a field tilts a slab's levels, and makes its energy depend on its thickness. So its figures are unreliable, and none is given as a value.", "The remaining notes are on the crystal's structure and ground state.", "The magnetic order is undecided, since the lowest states are too close to rank with confidence.", "A distortion to a lower symmetry strains the crystal by up to 2.6% and shifts atoms by up to 0.06 Å, which is averaged out in the structure that is given.", "Without a U, the gap in r²SCAN of a compound with moments on an open d shell can be several times too narrow.", "The ground state leaves out spin–orbit coupling, which is strong on Ru, and can change or remove the moments, and with them the order and any gap."], "on_the_method": {"known_error": "None applies, since it gives no value."}}, "run_times": {"this_property": ["The learned potential PET-OMat, first guess at the structure, which DFT may not use (18 atoms): 12 s on 4 vCPUs (Intel Xeon).", "The learned potential PET-OMat, screening and relaxations of candidate slabs, 6 runs: from 7 s (at most 96 atoms) to 7.0 min (at most 200 atoms, 5 faces) on 16 vCPUs, summing to 25 min.", "r²SCAN single point, 12 runs (spin-polarised): from 38 s (18 atoms, 112 k-points) to 38 min (144 atoms, 12 k-points, cell with vacuum) on 16 vCPUs (Intel Xeon), summing to 2.1 h.", "r²SCAN single point, 5 runs (spin-polarised, cell with vacuum): from 19 min (144 atoms, 33 k-points) to 55 min (252 atoms, 16 k-points) on 32 vCPUs (Intel Xeon), summing to 2.7 h.", "r²SCAN relaxation in a fixed cell, 5 runs (spin-polarised, cell with vacuum): from 5.6 min (36 atoms, 15 k-points, 14 steps) to 33 min (162 atoms, 4 k-points, 12 steps) on 16 vCPUs (Intel Xeon), summing to 76 min.", "r²SCAN relaxation in a fixed cell, 2 runs (spin-polarised, cell with vacuum): 25 min (144 atoms, 14 k-points, 11 steps) and 32 min (162 atoms, 9 k-points, 8 steps) on 32 vCPUs (Intel Xeon).", "r²SCAN single point with band energies (144 atoms, 33 k-points, bands at 14 k-points, spin-polarised, cell with vacuum): 27 min on 32 vCPUs (Intel Xeon).", "r²SCAN single point with band energies, 2 runs (spin-polarised): 12 s (18 atoms, 75 k-points, bands at 1 k-point) and 11 min (72 atoms, 24 k-points, bands at 29 k-points, cell with vacuum) on 16 vCPUs (Intel Xeon).", "r²SCAN single point with band energies (18 atoms, 30 k-points, bands at 1 k-point, spin-polarised): 24 s on 4 vCPUs (Intel Xeon).", "HSE06 single point with band energies (18 atoms, 30 k-points, bands at 3 k-points, spin-polarised): 47 s on 16 vCPUs (Intel Xeon).", "HSE06 single point (36 atoms, 8 k-points, spin-polarised, cell with vacuum): 4.4 min on 16 vCPUs (Intel Xeon).", "Together these used 196 vCPU-hours.", "These runs were for 4 cuts of its faces together."]}}